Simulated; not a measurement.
{"formula": "Ca3NF3", "space_group": "Pm-3m", "property": "infrared spectrum", "method": {"name": "r²SCAN, from the harmonic vibrations at Γ and the Born charges", "program": "dft", "known_error": "In our tests of r²SCAN on 200 measured infrared and Raman lines of 41 crystals, half of the frequencies were within 1.6% and nine in ten within 7%, soft ones worst, but no intensity was compared with a measurement."}, "notes": ["Only a few kinds of bond are examined in naming a mode's motion, so it may also stretch others.", "The lines are at their harmonic, transverse frequencies. Stability away from Γ wasn't calculated. Intensities are areas, averaged over directions and for a mole of the formula as it's written. A relative one has the largest as 100, and is null where symmetry forbids the line. Only the main shares of the kinetic energy are given.", "The remaining notes are on the crystal's structure and ground state.", "The gap in r²SCAN is typically 20 to 30% too narrow, by our tests."], "values": {"infrared_active_lines": 4, "strongest_line_cm-1": 255, "its_intensity_km_per_mol": 2125, "total_intensity_km_per_mol": 4015, "highest_polar_longitudinal_frequency_cm-1": 548, "lines": [{"frequency_cm-1": 142, "symmetry": "T2u", "relative_intensity": null, "raman_active": false, "kinetic_energy": "Ca 81%, F 19%"}, {"frequency_cm-1": 151, "symmetry": "T1u", "relative_intensity": 2, "raman_active": false, "kinetic_energy": "F 88%"}, {"frequency_cm-1": 255, "symmetry": "T1u", "relative_intensity": 100, "raman_active": false, "kinetic_energy": "F 62%, Ca 34%", "motion": "stretches Ca–F"}, {"frequency_cm-1": 260, "symmetry": "T2u", "relative_intensity": null, "raman_active": false, "kinetic_energy": "F 81%, Ca 19%", "motion": "stretches Ca–F"}, {"frequency_cm-1": 295, "symmetry": "T1u", "relative_intensity": 15, "raman_active": false, "kinetic_energy": "Ca 91%"}, {"frequency_cm-1": 378, "symmetry": "T1u", "relative_intensity": 72, "raman_active": false, "kinetic_energy": "N 85%", "motion": "stretches Ca–N"}]}, "structure": {"cell": {"a": 4.78}, "sites": [["Ca", "3c", 0, 0.5, 0.5], ["N", "1b", 0.5, 0.5, 0.5], ["F", "3d", 0.5, 0, 0]], "relaxed_in": "r²SCAN", "starting_structure": "a calculated one, made by putting other elements into a structure from the Materials Project or the Crystallography Open Database and relaxing it with the learned potential PET-OMat"}, "ground_state": {"method": "r²SCAN", "program": "dft", "energy_above_hull_meV_per_atom": 33, "magnetic_order": "none"}, "notes_on_the_results": {"notes": ["By symmetry, the optical modes are 4T1u, seen in infrared spectra alone; and 2T2u, seen in neither.", "The Born charges, as means over directions and each element's atoms, are 2.30 for Ca, −3.07 for N and −1.27 for F. A line's dipole needn't follow from the mean Born charges, since their principal values run from 1.95 to 2.98 for Ca and from −1.60 to −0.63 for F. A flat surface's strongest phonon polariton, at which the permittivity is −1, lies at 505 cm⁻¹, and most of its motion is that of lines of higher frequency than the one at 255 cm⁻¹."]}, "run_times": {"this_property": ["r²SCAN DFPT Γ-point phonons, permittivity and Born charges with their ground state (7 atoms, 128 k-points, further k-points of its own for the field's response): 41 s on 4 vCPUs (Intel Xeon)."]}}